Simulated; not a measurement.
{"formula": "CaAu2Al", "space_group": "Pnma", "property": "plasma frequency and Fermi velocity", "method": {"name": "r²SCAN", "program": "The DFT code and BoltzTraP2 26.3.1", "known_error": "In our tests on 28 metals, its plasma frequencies missed the measured ones by 13% in the median and were mostly too high, most of all in the magnets Fe and FeSn, at 1.7 and 2.6 times the measured."}, "notes": ["BoltzTraP2 interpolated the bands from 1881 irreducible k-points. The sums over the Fermi surface are at 300 K, without spin–orbit coupling. The plasma frequency is Drude's, unscreened. All electrons are taken to have one mean free path λ, which isn't calculated. Correlations that make electrons heavier are left out."], "structure": {"cell": {"a": 7.534, "b": 7.088, "c": 6.123}, "sites": [["Ca", "4c", 0.0213, 0.25, 0.1553], ["Au", "8d", 0.1813, 0.0515, 0.5776], ["Al", "4c", 0.3723, 0.25, 0.8493]], "relaxed_in": "r²SCAN", "starting_structure": "a calculated one from the Open Quantum Materials Database"}, "values": {"plasma_frequency_eV": 3.88, "rms_fermi_velocity_1e5_m_per_s": 6.32, "resistivity_times_mean_free_path_1e-16_ohm_m2": 21.8, "lowest_plasma_frequency_eV": 2.91, "highest_plasma_frequency_eV": 4.87, "resistivity_times_mean_free_path_along_best_axis_1e-16_ohm_m2": 14.5, "resistivity_times_mean_free_path_along_worst_axis_1e-16_ohm_m2": 33.7}, "ground_state": {"method": "r²SCAN", "program": "dft", "energy_above_hull_meV_per_atom": 7, "magnetic_order": "none"}, "notes_on_the_results": {"notes": ["The plasma frequency is 4.87 eV along b, 3.60 along c and 2.91 along a, with a root mean square of 3.88. On their own k-mesh, these sums have 0.30 states per eV and atom at the Fermi level.", "The resistivity times λ is 14.5 × 10⁻¹⁶ Ω m² along b, 25.5 along c and 33.7 along a, with a harmonic mean of 21.8.", "The remaining notes are on the crystal's structure and ground state.", "The crystal lies 7 meV per atom above another structure of this formula, one from our own calculations in space group Pnma too but with its atoms arranged differently."]}, "run_times": {"this_property": ["r²SCAN single point with band energies, 7 runs (16 atoms, 150 k-points): from 37 s (bands at 54 k-points) to 2.5 min (bands at 320 k-points) on 4 vCPUs (Intel Xeon), summing to 10 min.", "r²SCAN single point with band energies (16 atoms, 150 k-points, bands at 728 k-points): 4 s on one H100 GPU.", "r²SCAN single point with band energies, 3 runs (16 atoms, 150 k-points, bands at 627 k-points): 36 to 50 s each on 16 vCPUs, summing to 2.2 min.", "BoltzTraP2, band interpolation and Boltzmann transport, 5 runs (16 atoms): from 4 s (8 bands, 54 irreducible k-points) to 22 s (10 bands, 1,881 irreducible k-points) on 4 vCPUs (Intel Xeon), summing to 45 s.", "Together these used 80 vCPU-minutes and 4 s of an H100."]}}